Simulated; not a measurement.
{"material": "amorphous Nb₀.₆Si₀.₄O₂.₃ on 4H-SiC", "family": "amorphous insulators on GaN and silicon carbide", "design": {"channel": "4H-SiC", "host": "Nb", "guest": "Si", "share": 0.4, "nitrogen": 0}, "what": "one periodic stack of amorphous Nb₀.₆Si₀.₄O₂.₃ and 4H-SiC(0001), with two interfaces", "formula": "Nb18C120H24O81Si132", "method": "Quenched from the melt with the learned potential PET-MAD, and partly relaxed in r²SCAN with the channel's inner planes held. The barriers use this stack's line-up, HSE06 edges for the channel, and dielectric-dependent PBE0 edges for the vibrating glass. The channel is two mirrored halves, whose backs are capped with hydrogen and face each other across a gap.", "check_against_measurements": {"summary": "Barriers for holes were compared with 18 photoemission values from three groups, mostly of simple oxides on GaN. A change of insulator within one group's values was 0.63 eV off, against 1.03 eV for predicting no change, but among the metal oxides alone it was hardly better than predicting no change. Barriers for electrons failed the same check (1.6 eV off, no better than no change), and oxynitrides, the interface's own dipole and the other properties are unchecked.", "properties": {"barrier for holes": {"bar": "missed, with an error in a change of 0.63 eV, where 0.5 was allowed and predicting no change gives 1.03", "least_change_taken_as_resolved": "0.65 eV"}}, "failed": {"barrier for electrons": "an error in a change of 1.63 eV, against a bar of 0.50 and 1.60 for predicting no change"}}, "known_limit": "Against 12 measured cases on GaN and SiC, ten of this method's conduction edges were within about 0.8 eV, as often high as low. MgO's was about 3 eV too low, and that of an oxide of Al and Ti 1.5 eV too high. So a change in the barrier for electrons between insulators was no better than predicting none.", "caveats": ["By our own rule, a cell is partly crystallised if its cations' strongest Bragg peak is over half a perfect crystal's. Glassy ones have 0.15 to 0.4 of it, and some lie between.", "The hybrid's gaps of these glasses can miss those of real films by about 2 eV either way. Silica's is 9.9 eV against a measured 8.9 (Afanas'ev and Stesmans, 2000), and MgO's barriers on GaN are 2.3 eV for holes and 0.1 for electrons, against a measured 1.2 and 2.8 (Supardan and colleagues, 2019)."], "quench_ps": 13.8, "partly_crystallised": false, "strongest_bragg_peak_of_the_cations": 0.221, "barriers_ev": {"electrons": 0.053, "holes": 2.949}, "r2scan_gap_at_one_k_point_ev": 0.551, "largest_force_left_ev_angstrom": 0.065, "structure_from_learned_potential": {"lattice_angstrom": [[9.228, 5.328, 0.0], [-9.228, 5.328, 0.0], [0.0, 0.0, 48.834]], "sites_fractional": [["Si", 0.9972, 0.5008, 0.5614], ["Si", 0.1628, 0.8325, 0.5618], ["Si", 0.0004, 0.0037, 0.5603], ["Si", 0.1668, 0.3356, 0.5598], ["Si", 0.3388, 0.6744, 0.5624], ["Si", 0.3302, 0.1687, 0.5608], ["Si", 0.503, 0.5035, 0.5612], ["Si", 0.6658, 0.8371, 0.5607], ["Si", 0.5006, 0.0016, 0.5605], ["Si", 0.6664, 0.3358, 0.5612], ["Si", 0.8326, 0.6678, 0.5619], ["Si", 0.8334, 0.1723, 0.5608], ["C", 0.1677, 0.6675, 0.5495], ["C", 0.3316, 0.001, 0.5494], ["C", 0.1662, 0.1688, 0.5468], ["C", 0.3352, 0.5048, 0.5494], ["C", 0.5003, 0.836, 0.547], ["C", 0.4989, 0.3341, 0.5487], ["C", 0.6682, 0.6706, 0.5485], ["C", 0.8334, 0.0038, 0.5488], ["C", 0.6658, 0.1693, 0.548], ["C", 0.8323, 0.5021, 0.548], ["C", 0.9983, 0.835, 0.5486], ["C", 0.0007, 0.3367, 0.548], ["Si", 0.167, 0.6667, 0.5102], ["Si", 0.3327, 1.0, 0.51], ["Si", 0.1666, 0.1668, 0.509], ["Si", 0.3338, 0.5013, 0.51], ["Si", 0.4998, 0.8334, 0.5092], ["Si", 0.4998, 0.3334, 0.5098], ["Si", 0.6671, 0.6673, 0.5098], ["Si", 0.8332, 0.0007, 0.5097], ["Si", 0.6665, 0.1671, 0.5095], ["Si", 0.8331, 0.5004, 0.5097], ["Si", 0.9995, 0.8333, 0.5098], ["Si", 1.0, 0.334, 0.5095], ["C", 0.1667, 0.5, 0.4968], ["C", 0.3333, 0.8333, 0.4968], ["C", 0.1667, 1.0, 0.4968], ["C", 0.3333, 0.3333, 0.4968], ["C", 0.5, 0.6667, 0.4968], ["C", 0.5, 0.1667, 0.4968], ["C", 0.6667, 0.5, 0.4968], ["C", 0.8333, 0.8333, 0.4968], ["C", 0.6667, 1.0, 0.4968], ["C", 0.8333, 0.3333, 0.4968], ["C", 0.0, 0.6667, 0.4968], ["C", 0.0, 0.1667, 0.4968], ["Si", 0.1667, 0.5, 0.4581], ["Si", 0.3333, 0.8333, 0.4581], ["Si", 0.1667, 1.0, 0.4581], ["Si", 0.3333, 0.3333, 0.4581], ["Si", 0.5, 0.6667, 0.4581], ["Si", 0.5, 0.1667, 0.4581], ["Si", 0.6667, 0.5, 0.4581], ["Si", 0.8333, 0.8333, 0.4581], ["Si", 0.6667, 1.0, 0.4581], ["Si", 0.8333, 0.3333, 0.4581], ["Si", 0.0, 0.6667, 0.4581], ["Si", 0.0, 0.1667, 0.4581], ["C", 0.1667, 0.6667, 0.4451], ["C", 0.3333, 0.0, 0.4451], ["C", 0.1667, 0.1667, 0.4451], ["C", 0.3333, 0.5, 0.4451], ["C", 0.5, 0.8333, 0.4451], ["C", 0.5, 0.3333, 0.4451], ["C", 0.6667, 0.6667, 0.4451], ["C", 0.8333, 0.0, 0.4451], ["C", 0.6667, 0.1667, 0.4451], ["C", 0.8333, 0.5, 0.4451], ["C", 0.0, 0.8333, 0.4451], ["C", 0.0, 0.3333, 0.4451], ["Si", 0.1667, 0.6667, 0.4065], ["Si", 0.3333, 0.0, 0.4065], ["Si", 0.1667, 0.1667, 0.4065], ["Si", 0.3333, 0.5, 0.4065], ["Si", 0.5, 0.8333, 0.4065], ["Si", 0.5, 0.3333, 0.4065], ["Si", 0.6667, 0.6667, 0.4065], ["Si", 0.8333, 0.0, 0.4065], ["Si", 0.6667, 0.1667, 0.4065], ["Si", 0.8333, 0.5, 0.4065], ["Si", 0.0, 0.8333, 0.4065], ["Si", 0.0, 0.3333, 0.4065], ["C", 1.0, 0.5, 0.3937], ["C", 0.1667, 0.8333, 0.3937], ["C", 0.0, 0.0, 0.3937], ["C", 0.1667, 0.3333, 0.3937], ["C", 0.3333, 0.6667, 0.3937], ["C", 0.3333, 0.1667, 0.3937], ["C", 0.5, 0.5, 0.3937], ["C", 0.6667, 0.8333, 0.3937], ["C", 0.5, 1.0, 0.3937], ["C", 0.6667, 0.3333, 0.3937], ["C", 0.8333, 0.6667, 0.3937], ["C", 0.8333, 0.1667, 0.3937], ["Si", 1.0, 0.5, 0.3549], ["Si", 0.1667, 0.8333, 0.3549], ["Si", 0.0, 0.0, 0.3549], ["Si", 0.1667, 0.3333, 0.3549], ["Si", 0.3333, 0.6667, 0.3549], ["Si", 0.3333, 0.1667, 0.3549], ["Si", 0.5, 0.5, 0.3549], ["Si", 0.6667, 0.8333, 0.3549], ["Si", 0.5, 1.0, 0.3549], ["Si", 0.6667, 0.3333, 0.3549], ["Si", 0.8333, 0.6667, 0.3549], ["Si", 0.8333, 0.1667, 0.3549], ["C", 0.1667, 0.6667, 0.342], ["C", 0.3333, 0.0, 0.342], ["C", 0.1667, 0.1667, 0.342], ["C", 0.3333, 0.5, 0.342], ["C", 0.5, 0.8333, 0.342], ["C", 0.5, 0.3333, 0.342], ["C", 0.6667, 0.6667, 0.342], ["C", 0.8333, 0.0, 0.342], ["C", 0.6667, 0.1667, 0.342], ["C", 0.8333, 0.5, 0.342], ["C", 0.0, 0.8333, 0.342], ["C", 0.0, 0.3333, 0.342], ["H", 0.1667, 0.6667, 0.3201], ["H", 0.3333, 0.0, 0.3201], ["H", 0.1667, 0.1667, 0.3201], ["H", 0.3333, 0.5, 0.3201], ["H", 0.5, 0.8333, 0.3201], ["H", 0.5, 0.3333, 0.3201], ["H", 0.6667, 0.6667, 0.3201], ["H", 0.8333, 0.0, 0.3201], ["H", 0.6667, 0.1667, 0.3201], ["H", 0.8333, 0.5, 0.3201], ["H", 0.0, 0.8333, 0.3201], ["H", 0.0, 0.3333, 0.3201], ["Si", 0.9981, 0.5033, 0.0022], ["Si", 0.1608, 0.8301, 0.9996], ["Si", 0.0013, 0.0018, 0.9996], ["Si", 0.165, 0.3408, 0.9988], ["Si", 0.3292, 0.6661, 0.9989], ["Si", 0.3313, 0.1664, 0.9993], ["Si", 0.5022, 0.5051, 0.9993], ["Si", 0.6658, 0.8354, 0.9983], ["Si", 0.5041, 0.0027, 0.9983], ["Si", 0.6638, 0.337, 0.9974], ["Si", 0.8314, 0.6714, 0.0024], ["Si", 0.8331, 0.1698, 0.0005], ["C", 0.1661, 0.6688, 0.0136], ["C", 0.3326, 0.9985, 0.0114], ["C", 0.1662, 0.1716, 0.0119], ["C", 0.3336, 0.5023, 0.0123], ["C", 0.4988, 0.8336, 0.0116], ["C", 0.4982, 0.3348, 0.0117], ["C", 0.665, 0.6712, 0.0135], ["C", 0.8327, 0.0009, 0.012], ["C", 0.6661, 0.1713, 0.0123], ["C", 0.8293, 0.5011, 0.013], ["C", 0.0006, 0.8367, 0.0139], ["C", 0.9986, 0.3357, 0.0134], ["Si", 0.1672, 0.6676, 0.0518], ["Si", 0.3334, 0.9994, 0.0508], ["Si", 0.1668, 0.168, 0.0509], ["Si", 0.3335, 0.5003, 0.051], ["Si", 0.4998, 0.8332, 0.0507], ["Si", 0.4998, 0.3335, 0.0508], ["Si", 0.6659, 0.6679, 0.0517], ["Si", 0.8329, 0.9995, 0.0511], ["Si", 0.6662, 0.1678, 0.051], ["Si", 0.8319, 0.4993, 0.0516], ["Si", 0.0006, 0.8343, 0.0519], ["Si", 0.9999, 0.3335, 0.0517], ["C", 0.1667, 0.5, 0.0643], ["C", 0.3333, 0.8333, 0.0643], ["C", 0.1667, 1.0, 0.0643], ["C", 0.3333, 0.3333, 0.0643], ["C", 0.5, 0.6667, 0.0643], ["C", 0.5, 0.1667, 0.0643], ["C", 0.6667, 0.5, 0.0643], ["C", 0.8333, 0.8333, 0.0643], ["C", 0.6667, 1.0, 0.0643], ["C", 0.8333, 0.3333, 0.0643], ["C", 0.0, 0.6667, 0.0643], ["C", 0.0, 0.1667, 0.0643], ["Si", 0.1667, 0.5, 0.1031], ["Si", 0.3333, 0.8333, 0.1031], ["Si", 0.1667, 1.0, 0.1031], ["Si", 0.3333, 0.3333, 0.1031], ["Si", 0.5, 0.6667, 0.1031], ["Si", 0.5, 0.1667, 0.1031], ["Si", 0.6667, 0.5, 0.1031], ["Si", 0.8333, 0.8333, 0.1031], ["Si", 0.6667, 1.0, 0.1031], ["Si", 0.8333, 0.3333, 0.1031], ["Si", 0.0, 0.6667, 0.1031], ["Si", 0.0, 0.1667, 0.1031], ["C", 0.1667, 0.6667, 0.116], ["C", 0.3333, 0.0, 0.116], ["C", 0.1667, 0.1667, 0.116], ["C", 0.3333, 0.5, 0.116], ["C", 0.5, 0.8333, 0.116], ["C", 0.5, 0.3333, 0.116], ["C", 0.6667, 0.6667, 0.116], ["C", 0.8333, 0.0, 0.116], ["C", 0.6667, 0.1667, 0.116], ["C", 0.8333, 0.5, 0.116], ["C", 0.0, 0.8333, 0.116], ["C", 0.0, 0.3333, 0.116], ["Si", 0.1667, 0.6667, 0.1547], ["Si", 0.3333, 0.0, 0.1547], ["Si", 0.1667, 0.1667, 0.1547], ["Si", 0.3333, 0.5, 0.1547], ["Si", 0.5, 0.8333, 0.1547], ["Si", 0.5, 0.3333, 0.1547], ["Si", 0.6667, 0.6667, 0.1547], ["Si", 0.8333, 0.0, 0.1547], ["Si", 0.6667, 0.1667, 0.1547], ["Si", 0.8333, 0.5, 0.1547], ["Si", 0.0, 0.8333, 0.1547], ["Si", 0.0, 0.3333, 0.1547], ["C", 1.0, 0.5, 0.1675], ["C", 0.1667, 0.8333, 0.1675], ["C", 0.0, 0.0, 0.1675], ["C", 0.1667, 0.3333, 0.1675], ["C", 0.3333, 0.6667, 0.1675], ["C", 0.3333, 0.1667, 0.1675], ["C", 0.5, 0.5, 0.1675], ["C", 0.6667, 0.8333, 0.1675], ["C", 0.5, 1.0, 0.1675], ["C", 0.6667, 0.3333, 0.1675], ["C", 0.8333, 0.6667, 0.1675], ["C", 0.8333, 0.1667, 0.1675], ["Si", 1.0, 0.5, 0.2062], ["Si", 0.1667, 0.8333, 0.2062], ["Si", 0.0, 0.0, 0.2062], ["Si", 0.1667, 0.3333, 0.2062], ["Si", 0.3333, 0.6667, 0.2062], ["Si", 0.3333, 0.1667, 0.2062], ["Si", 0.5, 0.5, 0.2062], ["Si", 0.6667, 0.8333, 0.2062], ["Si", 0.5, 1.0, 0.2062], ["Si", 0.6667, 0.3333, 0.2062], ["Si", 0.8333, 0.6667, 0.2062], ["Si", 0.8333, 0.1667, 0.2062], ["C", 0.1667, 0.6667, 0.2192], ["C", 0.3333, 0.0, 0.2192], ["C", 0.1667, 0.1667, 0.2192], ["C", 0.3333, 0.5, 0.2192], ["C", 0.5, 0.8333, 0.2192], ["C", 0.5, 0.3333, 0.2192], ["C", 0.6667, 0.6667, 0.2192], ["C", 0.8333, 0.0, 0.2192], ["C", 0.6667, 0.1667, 0.2192], ["C", 0.8333, 0.5, 0.2192], ["C", 0.0, 0.8333, 0.2192], ["C", 0.0, 0.3333, 0.2192], ["H", 0.1667, 0.6667, 0.2411], ["H", 0.3333, 0.0, 0.2411], ["H", 0.1667, 0.1667, 0.2411], ["H", 0.3333, 0.5, 0.2411], ["H", 0.5, 0.8333, 0.2411], ["H", 0.5, 0.3333, 0.2411], ["H", 0.6667, 0.6667, 0.2411], ["H", 0.8333, 0.0, 0.2411], ["H", 0.6667, 0.1667, 0.2411], ["H", 0.8333, 0.5, 0.2411], ["H", 0.0, 0.8333, 0.2411], ["H", 0.0, 0.3333, 0.2411], ["O", 0.4456, 0.2962, 0.9106], ["Si", 0.7706, 0.2685, 0.808], ["O", 0.8328, 0.1957, 0.5939], ["O", 0.5554, 0.9007, 0.9156], ["O", 0.1474, 0.6446, 0.7968], ["O", 0.7709, 0.3134, 0.7031], ["O", 0.6568, 0.3456, 0.9639], ["O", 0.5436, 0.8871, 0.6403], ["O", 0.4483, 0.3781, 0.6455], ["O", 0.3695, 0.4075, 0.8653], ["O", 0.1681, 0.1492, 0.9186], ["Si", 0.2211, 0.8136, 0.8051], ["O", 0.545, 0.3619, 0.7455], ["O", 0.6574, 0.1908, 0.922], ["O", 0.3047, 0.1692, 0.5944], ["Si", 0.1239, 0.5039, 0.6547], ["O", 0.9868, 0.9481, 0.6961], ["O", 0.5808, 0.1409, 0.7388], ["O", 0.8329, 0.6632, 0.5956], ["Nb", 0.1408, 0.5096, 0.9418], ["O", 0.7047, 0.6439, 0.8564], ["O", 0.727, 0.3239, 0.78], ["O", 0.206, 0.8974, 0.7767], ["Nb", 0.768, 0.8144, 0.8683], ["O", 0.1567, 0.1878, 0.6386], ["O", 0.0103, 0.841, 0.643], ["Nb", 0.0036, 0.7034, 0.6233], ["Nb", 0.3949, 0.3084, 0.7176], ["O", 0.7703, 0.3596, 0.8343], ["O", 0.5223, 0.5278, 0.9664], ["Si", 0.5146, 0.8521, 0.6078], ["O", 0.8306, 0.1656, 0.9671], ["Nb", 0.275, 0.2464, 0.8822], ["Si", 0.6029, 0.1738, 0.7058], ["O", 0.4359, 0.4791, 0.7086], ["Nb", 0.953, 0.6693, 0.941], ["O", 0.7354, 0.566, 0.9257], ["O", 0.49, 0.2245, 0.6959], ["O", 0.6099, 0.1325, 0.8635], ["Nb", 0.5375, 0.966, 0.8413], ["O", 0.3039, 0.6509, 0.9659], ["Si", 0.2904, 0.336, 0.656], ["O", 0.0016, 0.5175, 0.9686], ["Si", 0.7486, 0.2997, 0.8659], ["O", 0.0934, 0.5109, 0.688], ["O", 0.2487, 0.0908, 0.8576], ["Si", 0.9778, 0.2426, 0.8943], ["O", 0.9368, 0.3047, 0.8019], ["O", 0.893, 0.2965, 0.8741], ["O", 0.5968, 0.0421, 0.6879], ["Nb", 0.9632, 0.3666, 0.7108], ["O", 0.9786, 0.3602, 0.6442], ["O", 0.1653, 0.3168, 0.5934], ["O", 0.9822, 0.5387, 0.9217], ["O", 0.5045, 0.9872, 0.5938], ["Nb", 0.093, 0.4564, 0.7832], ["Nb", 0.0033, 0.083, 0.676], ["O", 0.7095, 0.3899, 0.8866], ["O", 0.667, 0.8382, 0.9638], ["Nb", 0.6319, 0.5157, 0.6258], ["O", 0.6416, 0.8771, 0.8499], ["O", 0.0789, 0.2078, 0.8746], ["O", 0.5333, 0.01, 0.9654], ["O", 0.9783, 0.2072, 0.7035], ["O", 0.139, 0.0786, 0.8087], ["O", 0.3693, 0.7045, 0.596], ["Nb", 0.1678, 0.0181, 0.941], ["O", 0.6721, 0.339, 0.5949], ["O", 0.3887, 0.8805, 0.8126], ["O", 0.6696, 0.6716, 0.6417], ["Nb", 0.6957, 0.0595, 0.9386], ["O", 0.5205, 0.5095, 0.5942], ["O", 0.813, 0.5025, 0.6362], ["O", 0.1394, 0.816, 0.5948], ["O", 0.0182, 0.4341, 0.746], ["Nb", 0.3709, 0.8596, 0.9056], ["O", 0.1332, 0.8147, 0.9658], ["O", 0.2373, 0.1732, 0.7452], ["O", 0.1525, 0.3666, 0.966], ["Nb", 0.822, 0.3286, 0.6192], ["O", 0.2492, 0.6741, 0.9159], ["Nb", 0.6256, 0.3548, 0.9232], ["O", 0.8314, 0.6825, 0.9694], ["O", 0.9577, 0.9262, 0.8509], ["O", 0.0184, 0.0002, 0.9663], ["O", 0.752, 0.8043, 0.9065], ["O", 0.0956, 0.373, 0.9137], ["Si", 0.1604, 0.1711, 0.6052], ["O", 0.9783, 0.4918, 0.5947], ["O", 0.6523, 0.8462, 0.5941], ["O", 0.2324, 0.4208, 0.7812], ["Si", 0.1152, 0.9835, 0.8382], ["O", 0.6641, 0.0976, 0.8122], ["O", 0.1324, 0.8467, 0.828], ["Si", 0.6594, 0.0278, 0.658], ["O", 0.3178, 0.1469, 0.966], ["O", 0.8141, 0.0295, 0.6617], ["Nb", 0.2466, 0.089, 0.7779], ["O", 0.4703, 0.602, 0.9176], ["O", 0.0244, 0.8317, 0.92], ["Nb", 0.6242, 0.672, 0.9368], ["O", 0.3126, 0.9827, 0.9195], ["O", 0.4444, 0.1736, 0.7839], ["O", 0.2312, 0.2423, 0.6848], ["O", 0.0175, 0.0272, 0.594], ["O", 0.1337, 0.646, 0.6417], ["O", 0.3775, 0.8674, 0.867], ["Si", 0.5812, 0.2529, 0.7622], ["O", 0.2553, 0.4672, 0.6529], ["O", 0.8561, 0.1105, 0.9128], ["O", 0.6891, 0.1733, 0.6417]]}, "structure_after_r2scan": {"lattice_angstrom": [[9.228, 5.328, 0.0], [-9.228, 5.328, 0.0], [0.0, 0.0, 48.834]], "sites_fractional": [["Si", 0.9974, 0.4992, 0.562], ["Si", 0.1628, 0.8303, 0.5623], ["Si", 0.0006, 0.0023, 0.5601], ["Si", 0.1673, 0.3347, 0.5596], ["Si", 0.3387, 0.6718, 0.5622], ["Si", 0.3314, 0.1673, 0.5605], ["Si", 0.5036, 0.5016, 0.5616], ["Si", 0.6665, 0.8352, 0.5605], ["Si", 0.501, 0.9992, 0.5607], ["Si", 0.6664, 0.3333, 0.5616], ["Si", 0.8339, 0.6666, 0.5623], ["Si", 0.834, 0.1703, 0.5603], ["C", 0.1676, 0.6661, 0.5498], ["C", 0.3318, 0.9988, 0.5498], ["C", 0.1667, 0.1677, 0.5467], ["C", 0.336, 0.5031, 0.5495], ["C", 0.5006, 0.8343, 0.5471], ["C", 0.5, 0.333, 0.5488], ["C", 0.6691, 0.6688, 0.5489], ["C", 0.8338, 0.002, 0.5486], ["C", 0.6656, 0.1673, 0.5483], ["C", 0.8324, 0.5005, 0.5485], ["C", 0.9992, 0.8336, 0.5489], ["C", 0.0012, 0.3359, 0.5481], ["Si", 0.1669, 0.6664, 0.5103], ["Si", 0.3327, 0.9993, 0.51], ["Si", 0.1666, 0.1667, 0.5089], ["Si", 0.3341, 0.501, 0.51], ["Si", 0.4998, 0.8332, 0.5092], ["Si", 0.5002, 0.3332, 0.5098], ["Si", 0.6673, 0.6669, 0.5099], ["Si", 0.8333, 0.0004, 0.5096], ["Si", 0.6663, 0.1668, 0.5096], ["Si", 0.833, 0.5, 0.5099], ["Si", 0.9997, 0.833, 0.5099], ["Si", 0.0001, 0.334, 0.5095], ["C", 0.1667, 0.5, 0.4968], ["C", 0.3333, 0.8333, 0.4968], ["C", 0.1667, 1.0, 0.4968], ["C", 0.3333, 0.3333, 0.4968], ["C", 0.5, 0.6667, 0.4968], ["C", 0.5, 0.1667, 0.4968], ["C", 0.6667, 0.5, 0.4968], ["C", 0.8333, 0.8333, 0.4968], ["C", 0.6667, 1.0, 0.4968], ["C", 0.8333, 0.3333, 0.4968], ["C", 0.0, 0.6667, 0.4968], ["C", 0.0, 0.1667, 0.4968], ["Si", 0.1667, 0.5, 0.4581], ["Si", 0.3333, 0.8333, 0.4581], ["Si", 0.1667, 1.0, 0.4581], ["Si", 0.3333, 0.3333, 0.4581], ["Si", 0.5, 0.6667, 0.4581], ["Si", 0.5, 0.1667, 0.4581], ["Si", 0.6667, 0.5, 0.4581], ["Si", 0.8333, 0.8333, 0.4581], ["Si", 0.6667, 1.0, 0.4581], ["Si", 0.8333, 0.3333, 0.4581], ["Si", 0.0, 0.6667, 0.4581], ["Si", 0.0, 0.1667, 0.4581], ["C", 0.1667, 0.6667, 0.4451], ["C", 0.3333, 0.0, 0.4451], ["C", 0.1667, 0.1667, 0.4451], ["C", 0.3333, 0.5, 0.4451], ["C", 0.5, 0.8333, 0.4451], ["C", 0.5, 0.3333, 0.4451], ["C", 0.6667, 0.6667, 0.4451], ["C", 0.8333, 0.0, 0.4451], ["C", 0.6667, 0.1667, 0.4451], ["C", 0.8333, 0.5, 0.4451], ["C", 0.0, 0.8333, 0.4451], ["C", 0.0, 0.3333, 0.4451], ["Si", 0.1667, 0.6667, 0.4065], ["Si", 0.3333, 0.0, 0.4065], ["Si", 0.1667, 0.1667, 0.4065], ["Si", 0.3333, 0.5, 0.4065], ["Si", 0.5, 0.8333, 0.4065], ["Si", 0.5, 0.3333, 0.4065], ["Si", 0.6667, 0.6667, 0.4065], ["Si", 0.8333, 0.0, 0.4065], ["Si", 0.6667, 0.1667, 0.4065], ["Si", 0.8333, 0.5, 0.4065], ["Si", 0.0, 0.8333, 0.4065], ["Si", 0.0, 0.3333, 0.4065], ["C", 1.0, 0.5, 0.3937], ["C", 0.1667, 0.8333, 0.3937], ["C", 0.0, 0.0, 0.3937], ["C", 0.1667, 0.3333, 0.3937], ["C", 0.3333, 0.6667, 0.3937], ["C", 0.3333, 0.1667, 0.3937], ["C", 0.5, 0.5, 0.3937], ["C", 0.6667, 0.8333, 0.3937], ["C", 0.5, 1.0, 0.3937], ["C", 0.6667, 0.3333, 0.3937], ["C", 0.8333, 0.6667, 0.3937], ["C", 0.8333, 0.1667, 0.3937], ["Si", 1.0, 0.5, 0.3549], ["Si", 0.1667, 0.8333, 0.3549], ["Si", 0.0, 0.0, 0.3549], ["Si", 0.1667, 0.3333, 0.3549], ["Si", 0.3333, 0.6667, 0.3549], ["Si", 0.3333, 0.1667, 0.3549], ["Si", 0.5, 0.5, 0.3549], ["Si", 0.6667, 0.8333, 0.3549], ["Si", 0.5, 1.0, 0.3549], ["Si", 0.6667, 0.3333, 0.3549], ["Si", 0.8333, 0.6667, 0.3549], ["Si", 0.8333, 0.1667, 0.3549], ["C", 0.1667, 0.6667, 0.342], ["C", 0.3333, 0.0, 0.342], ["C", 0.1667, 0.1667, 0.342], ["C", 0.3333, 0.5, 0.342], ["C", 0.5, 0.8333, 0.342], ["C", 0.5, 0.3333, 0.342], ["C", 0.6667, 0.6667, 0.342], ["C", 0.8333, 0.0, 0.342], ["C", 0.6667, 0.1667, 0.342], ["C", 0.8333, 0.5, 0.342], ["C", 0.0, 0.8333, 0.342], ["C", 0.0, 0.3333, 0.342], ["H", 0.1667, 0.6667, 0.3201], ["H", 0.3333, 0.0, 0.3201], ["H", 0.1667, 0.1667, 0.3201], ["H", 0.3333, 0.5, 0.3201], ["H", 0.5, 0.8333, 0.3201], ["H", 0.5, 0.3333, 0.3201], ["H", 0.6667, 0.6667, 0.3201], ["H", 0.8333, 0.0, 0.3201], ["H", 0.6667, 0.1667, 0.3201], ["H", 0.8333, 0.5, 0.3201], ["H", 0.0, 0.8333, 0.3201], ["H", 0.0, 0.3333, 0.3201], ["Si", 0.9985, 0.4995, 0.0024], ["Si", 0.161, 0.8262, 0.0002], ["Si", 0.0017, 0.9981, 1.0], ["Si", 0.1654, 0.336, 0.9997], ["Si", 0.3284, 0.6613, 0.9991], ["Si", 0.3319, 0.1621, 0.9997], ["Si", 0.5023, 0.5015, 0.9998], ["Si", 0.6667, 0.8316, 0.9985], ["Si", 0.5045, 0.9985, 0.9988], ["Si", 0.6639, 0.332, 0.9975], ["Si", 0.8319, 0.6676, 0.0023], ["Si", 0.8335, 0.1662, 0.0011], ["C", 0.1662, 0.6651, 0.0137], ["C", 0.3333, 0.995, 0.0117], ["C", 0.1668, 0.1679, 0.012], ["C", 0.334, 0.4989, 0.0125], ["C", 0.4985, 0.8292, 0.0115], ["C", 0.4985, 0.3314, 0.0116], ["C", 0.666, 0.6678, 0.0135], ["C", 0.8335, 0.9978, 0.0122], ["C", 0.6665, 0.1678, 0.0124], ["C", 0.8298, 0.4977, 0.0128], ["C", 0.0001, 0.8331, 0.014], ["C", 0.9988, 0.3324, 0.0135], ["Si", 0.1671, 0.667, 0.0518], ["Si", 0.3335, 0.9986, 0.0509], ["Si", 0.1668, 0.1673, 0.0511], ["Si", 0.3336, 0.4998, 0.0512], ["Si", 0.4995, 0.8321, 0.0508], ["Si", 0.4997, 0.3328, 0.0508], ["Si", 0.6662, 0.6674, 0.0517], ["Si", 0.8331, 0.9989, 0.0512], ["Si", 0.6663, 0.1673, 0.0511], ["Si", 0.8319, 0.4987, 0.0515], ["Si", 0.0002, 0.8336, 0.0519], ["Si", 0.9997, 0.333, 0.0518], ["C", 0.1667, 0.5, 0.0643], ["C", 0.3333, 0.8333, 0.0643], ["C", 0.1667, 1.0, 0.0643], ["C", 0.3333, 0.3333, 0.0643], ["C", 0.5, 0.6667, 0.0643], ["C", 0.5, 0.1667, 0.0643], ["C", 0.6667, 0.5, 0.0643], ["C", 0.8333, 0.8333, 0.0643], ["C", 0.6667, 1.0, 0.0643], ["C", 0.8333, 0.3333, 0.0643], ["C", 0.0, 0.6667, 0.0643], ["C", 0.0, 0.1667, 0.0643], ["Si", 0.1667, 0.5, 0.1031], ["Si", 0.3333, 0.8333, 0.1031], ["Si", 0.1667, 1.0, 0.1031], ["Si", 0.3333, 0.3333, 0.1031], ["Si", 0.5, 0.6667, 0.1031], ["Si", 0.5, 0.1667, 0.1031], ["Si", 0.6667, 0.5, 0.1031], ["Si", 0.8333, 0.8333, 0.1031], ["Si", 0.6667, 1.0, 0.1031], ["Si", 0.8333, 0.3333, 0.1031], ["Si", 0.0, 0.6667, 0.1031], ["Si", 0.0, 0.1667, 0.1031], ["C", 0.1667, 0.6667, 0.116], ["C", 0.3333, 0.0, 0.116], ["C", 0.1667, 0.1667, 0.116], ["C", 0.3333, 0.5, 0.116], ["C", 0.5, 0.8333, 0.116], ["C", 0.5, 0.3333, 0.116], ["C", 0.6667, 0.6667, 0.116], ["C", 0.8333, 0.0, 0.116], ["C", 0.6667, 0.1667, 0.116], ["C", 0.8333, 0.5, 0.116], ["C", 0.0, 0.8333, 0.116], ["C", 0.0, 0.3333, 0.116], ["Si", 0.1667, 0.6667, 0.1547], ["Si", 0.3333, 0.0, 0.1547], ["Si", 0.1667, 0.1667, 0.1547], ["Si", 0.3333, 0.5, 0.1547], ["Si", 0.5, 0.8333, 0.1547], ["Si", 0.5, 0.3333, 0.1547], ["Si", 0.6667, 0.6667, 0.1547], ["Si", 0.8333, 0.0, 0.1547], ["Si", 0.6667, 0.1667, 0.1547], ["Si", 0.8333, 0.5, 0.1547], ["Si", 0.0, 0.8333, 0.1547], ["Si", 0.0, 0.3333, 0.1547], ["C", 1.0, 0.5, 0.1675], ["C", 0.1667, 0.8333, 0.1675], ["C", 0.0, 0.0, 0.1675], ["C", 0.1667, 0.3333, 0.1675], ["C", 0.3333, 0.6667, 0.1675], ["C", 0.3333, 0.1667, 0.1675], ["C", 0.5, 0.5, 0.1675], ["C", 0.6667, 0.8333, 0.1675], ["C", 0.5, 1.0, 0.1675], ["C", 0.6667, 0.3333, 0.1675], ["C", 0.8333, 0.6667, 0.1675], ["C", 0.8333, 0.1667, 0.1675], ["Si", 1.0, 0.5, 0.2062], ["Si", 0.1667, 0.8333, 0.2062], ["Si", 0.0, 0.0, 0.2062], ["Si", 0.1667, 0.3333, 0.2062], ["Si", 0.3333, 0.6667, 0.2062], ["Si", 0.3333, 0.1667, 0.2062], ["Si", 0.5, 0.5, 0.2062], ["Si", 0.6667, 0.8333, 0.2062], ["Si", 0.5, 1.0, 0.2062], ["Si", 0.6667, 0.3333, 0.2062], ["Si", 0.8333, 0.6667, 0.2062], ["Si", 0.8333, 0.1667, 0.2062], ["C", 0.1667, 0.6667, 0.2192], ["C", 0.3333, 0.0, 0.2192], ["C", 0.1667, 0.1667, 0.2192], ["C", 0.3333, 0.5, 0.2192], ["C", 0.5, 0.8333, 0.2192], ["C", 0.5, 0.3333, 0.2192], ["C", 0.6667, 0.6667, 0.2192], ["C", 0.8333, 0.0, 0.2192], ["C", 0.6667, 0.1667, 0.2192], ["C", 0.8333, 0.5, 0.2192], ["C", 0.0, 0.8333, 0.2192], ["C", 0.0, 0.3333, 0.2192], ["H", 0.1667, 0.6667, 0.2411], ["H", 0.3333, 0.0, 0.2411], ["H", 0.1667, 0.1667, 0.2411], ["H", 0.3333, 0.5, 0.2411], ["H", 0.5, 0.8333, 0.2411], ["H", 0.5, 0.3333, 0.2411], ["H", 0.6667, 0.6667, 0.2411], ["H", 0.8333, 0.0, 0.2411], ["H", 0.6667, 0.1667, 0.2411], ["H", 0.8333, 0.5, 0.2411], ["H", 0.0, 0.8333, 0.2411], ["H", 0.0, 0.3333, 0.2411], ["O", 0.4502, 0.2696, 0.9093], ["Si", 0.7749, 0.2402, 0.8079], ["O", 0.8351, 0.1918, 0.5937], ["O", 0.5525, 0.8762, 0.9177], ["O", 0.1597, 0.6028, 0.7953], ["O", 0.7838, 0.278, 0.7062], ["O", 0.6565, 0.3346, 0.9638], ["O", 0.5433, 0.8727, 0.64], ["O", 0.4499, 0.3658, 0.6461], ["O", 0.358, 0.374, 0.8657], ["O", 0.1783, 0.1356, 0.919], ["Si", 0.2316, 0.7717, 0.8042], ["O", 0.5425, 0.3208, 0.7446], ["O", 0.6585, 0.1706, 0.9226], ["O", 0.3071, 0.1677, 0.594], ["Si", 0.1261, 0.4932, 0.6555], ["O", 0.9781, 0.9145, 0.6984], ["O", 0.5821, 0.1013, 0.7393], ["O", 0.8393, 0.6628, 0.5964], ["Nb", 0.1404, 0.4941, 0.9422], ["O", 0.7015, 0.6119, 0.8602], ["O", 0.729, 0.2934, 0.7797], ["O", 0.2165, 0.8556, 0.7759], ["Nb", 0.7765, 0.7886, 0.8689], ["O", 0.1593, 0.1795, 0.6372], ["O", 0.0112, 0.8451, 0.6449], ["Nb", 0.0032, 0.6977, 0.624], ["Nb", 0.3951, 0.2616, 0.7161], ["O", 0.7777, 0.3329, 0.8341], ["O", 0.5226, 0.5238, 0.9668], ["Si", 0.5147, 0.8457, 0.6074], ["O", 0.8324, 0.1592, 0.9676], ["Nb", 0.2736, 0.2103, 0.8816], ["Si", 0.6154, 0.1407, 0.7066], ["O", 0.4242, 0.4305, 0.7082], ["Nb", 0.9517, 0.6542, 0.941], ["O", 0.7366, 0.5487, 0.9258], ["O", 0.5035, 0.1893, 0.6952], ["O", 0.6171, 0.1068, 0.8636], ["Nb", 0.5449, 0.9383, 0.8415], ["O", 0.3008, 0.6412, 0.9659], ["Si", 0.2883, 0.3128, 0.6571], ["O", 0.0026, 0.5088, 0.9686], ["Si", 0.7546, 0.2741, 0.8659], ["O", 0.0922, 0.4955, 0.6885], ["O", 0.2515, 0.0559, 0.8564], ["Si", 0.981, 0.2177, 0.8956], ["O", 0.9406, 0.2732, 0.8019], ["O", 0.8979, 0.27, 0.8745], ["O", 0.6144, 0.012, 0.6885], ["Nb", 0.979, 0.3284, 0.709], ["O", 0.9831, 0.3564, 0.6426], ["O", 0.1662, 0.316, 0.5932], ["O", 0.9829, 0.5244, 0.9215], ["O", 0.5049, 0.9824, 0.5942], ["Nb", 0.1054, 0.4109, 0.7832], ["Nb", 0.0026, 0.0151, 0.6703], ["O", 0.7181, 0.3684, 0.8862], ["O", 0.6724, 0.8348, 0.9639], ["Nb", 0.6291, 0.5025, 0.6261], ["O", 0.652, 0.8532, 0.8503], ["O", 0.075, 0.1715, 0.8762], ["O", 0.5359, 0.0019, 0.9661], ["O", 0.9948, 0.1844, 0.6939], ["O", 0.1406, 0.0307, 0.8073], ["O", 0.3688, 0.6993, 0.596], ["Nb", 0.169, 0.003, 0.9424], ["O", 0.6719, 0.3335, 0.5957], ["O", 0.3984, 0.8407, 0.8123], ["O", 0.672, 0.6578, 0.6427], ["Nb", 0.6976, 0.04, 0.9404], ["O", 0.5215, 0.5053, 0.5947], ["O", 0.8173, 0.498, 0.6366], ["O", 0.1376, 0.8097, 0.596], ["O", 0.0462, 0.3718, 0.7448], ["Nb", 0.3726, 0.8386, 0.9058], ["O", 0.1333, 0.8078, 0.9664], ["O", 0.242, 0.1248, 0.7433], ["O", 0.153, 0.3562, 0.9666], ["Nb", 0.8232, 0.3183, 0.6195], ["O", 0.2521, 0.6514, 0.915], ["Nb", 0.6301, 0.3351, 0.9225], ["O", 0.8314, 0.6747, 0.969], ["O", 0.9645, 0.8816, 0.8501], ["O", 0.0212, 0.9945, 0.9666], ["O", 0.7593, 0.7911, 0.9066], ["O", 0.095, 0.3532, 0.9145], ["Si", 0.1628, 0.1704, 0.6042], ["O", 0.9794, 0.4911, 0.5955], ["O", 0.6536, 0.8425, 0.5939], ["O", 0.237, 0.3653, 0.7868], ["Si", 0.1215, 0.9406, 0.8373], ["O", 0.6677, 0.07, 0.812], ["O", 0.1434, 0.8055, 0.8273], ["Si", 0.6718, 0.0052, 0.6577], ["O", 0.3187, 0.1365, 0.9665], ["O", 0.8167, 0.9875, 0.6591], ["Nb", 0.2494, 0.0437, 0.7767], ["O", 0.4769, 0.5818, 0.9168], ["O", 0.0218, 0.8177, 0.9207], ["Nb", 0.6273, 0.6588, 0.9368], ["O", 0.3096, 0.9559, 0.9205], ["O", 0.4464, 0.1351, 0.784], ["O", 0.2365, 0.1943, 0.6827], ["O", 0.0186, 0.0252, 0.5938], ["O", 0.1306, 0.6373, 0.6427], ["O", 0.3859, 0.8477, 0.8671], ["Si", 0.5825, 0.2163, 0.762], ["O", 0.252, 0.446, 0.6556], ["O", 0.8578, 0.0899, 0.9147], ["O", 0.7059, 0.158, 0.643]]}, "definitions": "The barrier for holes is the channel's valence edge less the insulator's, and that for electrons is the insulator's conduction edge less the channel's. By our own rule, the glass's valence edge passes over one filled level for every 20 anions, which in oxides usually puts it 0.2 to 0.7 eV under the highest, and with nitrogen can put it further. Its conduction edge passes over up to as many empty levels that are spread over fewer than ten atoms.", "run_times": ["r²SCAN and HSE06 on the channel's crystal (8 atoms): 8 s on 16 vCPUs (Intel Xeon).", "melt, quench and vibrations of the glass with PET-MAD, 6 runs (99 atoms): 994 to 1,351 s each on 4 vCPUs (Intel Xeon).", "r²SCAN relaxation of the glass in the DFT code, 6 runs (99 atoms): 236 to 1,451 s each on 16 vCPUs (AMD EPYC, Intel Xeon).", "levels of the glass in the DFT code, once with HSE06 and twice with dielectric-dependent PBE0, 6 runs (99 atoms): 234 to 504 s each on 16 vCPUs (AMD EPYC, Intel Xeon).", "melt and quench of the insulator on the channel with PET-MAD, 10 runs (279 atoms): 1,383 to 2,145 s each on 16 vCPUs (AMD EPYC).", "r²SCAN relaxation of the stack in the DFT code, 10 runs (375 atoms): 219 to 672 s each on 16 vCPUs (AMD EPYC, Intel Xeon)."]}